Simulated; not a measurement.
{"formula": "C6H7BrO3", "space_group": "P2_12_12_1", "property": "point defect", "of": {"defect": "F on O's site", "site": ["O", "4a", 0.1795, 0.5268, 0.7352]}, "method": {"name": "r²SCAN+rVV10 supercell at one k-point, searched from several starting structures in PBEsol, corrected for its size, and set against HSE06's band edges", "program": "VASP 6.6.1, with our DFT code for the band edges and the permittivity, and pydefect 0.10.1 for the correction"}, "notes": ["Charges from +1 to −1 were calculated, in a supercell of 136 atoms whose images lie 10.5 Å apart. There, at one mean-value k-point, away from Γ, VASP relaxed 14 defect structures with PBEsol, and then, with r²SCAN+rVV10, the best at each charge that the defect held. A relaxation stops, often at its first step in the second functional, once it is predicted to gain under 4 meV more in the first or 8 meV in the second, and that gain is counted. One that runs out of steps may have up to 50 meV left. The size correction (after Kumagai and Oba) uses a static permittivity of 3.1 to 4.1 by axis.", "The remaining notes are on the crystal's structure and ground state.", "In a crystal of molecules, the gap in r²SCAN+rVV10 was typically 35 to 45% narrower than by G₀W₀ in our tests."], "caution": "Some of these results are doubtful; see the notes after them.", "structure": {"cell": {"a": 6.341, "b": 8.372, "c": 12.366}, "sites": [["C", "4a", 0.0235, 0.1794, 0.1755], ["C", "4a", 0.0422, 0.5949, 0.4089], ["C", "4a", 0.1025, 0.4437, 0.8282], ["C", "4a", 0.1147, 0.7229, 0.2307], ["C", "4a", 0.1725, 0.3553, 0.7331], ["C", "4a", 0.2374, 0.4643, 0.9278], ["H", "4a", 0.0653, 0.9589, 0.6573], ["H", "4a", 0.0922, 0.2513, 0.3917], ["H", "4a", 0.0552, 0.3065, 0.6779], ["H", "4a", 0.1363, 0.8533, 0.23], ["H", "4a", 0.1842, 0.2231, 0.1806], ["H", "4a", 0.1672, 0.3969, 0.9949], ["H", "4a", 0.1613, 0.6483, 0.0226], ["O", "4a", 0.0158, 0.6733, 0.132], ["O", "4a", 0.1795, 0.5268, 0.7352], ["O", "4a", 0.2369, 0.6296, 0.9536], ["Br", "4a", 0.1533, 0.0412, 0.9791]], "relaxed_in": "r²SCAN+rVV10", "starting_structure": "a measured one from the Crystallography Open Database"}, "values": {"host_band_gap_eV": 5.37, "stable_charges": [1, 0, -1], "transition_levels": [{"charges": "+1/0", "above_valence_band_eV": 2.44, "below_conduction_band_eV": 2.92}, {"charges": "0/-1", "above_valence_band_eV": 3.78, "below_conduction_band_eV": 1.59}], "formation_energy_with_fermi_level_at_valence_band_top_eV": {"+1": -2.76, "0": -0.32, "-1": 3.46}, "formation_energy_with_fermi_level_in_mid_gap_eV": -0.32, "growth_for_these_energies": {"chemical_potentials_from_elements_at_0_K_eV": {"F": -3.26, "O": -2.59}, "in_equilibrium_with": ["the phases into which the crystal would decompose, in its place", "elemental C", "solid (H₃O)Br·2H₂O from the Materials Project", "solid CH₄ from the Materials Project", "solid (H₃O)Br·3H₂O from the Materials Project", "solid (H₃O)F from the Materials Project"]}, "unpaired_electrons": {"+1": 0, "0": 1, "-1": 0}, "capture_of_a_carrier": {"charge_before": 1, "captures": "electron", "zero_phonon_line_eV": 2.92, "relaxation_energy_eV": 1.15, "mean_phonon_energy_meV": 99, "huang_rhys_factor": null, "classical_barrier_to_nonradiative_capture_eV": 0.68, "emission_peak_if_radiative_eV": 1.77, "emission_width_at_300_K_eV": 0.81}}, "ground_state": {"method": "r²SCAN+rVV10", "program": "our DFT code", "energy_above_hull_meV_per_atom": 347, "magnetic_order": "none"}, "notes_on_the_results": {"notes": ["Its formation energy is below zero at every Fermi level, so either the crystal takes up this defect in bulk, or a competing phase that would limit it isn't listed.", "Aligned by the mean electrostatic potential, HSE06's valence-band top lies 0.48 eV below r²SCAN+rVV10's, and its conduction-band bottom 0.50 eV above r²SCAN+rVV10's, whose gap is 4.40 eV with the supercell's settings. Unless it is said below, a deep level stays put while those edges move, so its depth changes by that edge's shift.", "At a charge of +1, it has 1 C at 1.42 Å, where O had 2 C at 1.43 Å (of which 1 C is now 2.36 Å away), and lies 0.6 Å off the site, and one H atom has moved 1.9 Å off its site. At a charge of 0, with one unpaired electron and 66% of the atoms' spin on two C, it has 1 C at 1.42 Å, where O had 2 C at 1.43 Å (of which 1 C is now 2.36 Å away), and lies 0.7 Å off the site, and one H atom has moved 2.0 Å off its site. At a charge of −1, it has 1 H at 1.57 Å, where O had 2 C at 1.43 Å (of which 2 C are now 3.12 Å away), and lies 1.8 Å off the site.", "By these energies the crystal can't form from Br₂, H₂ and O₂ at 1000 K and 1 bar (−1.08 eV for Br, −0.71 eV for H and −1.10 eV for O), so, of the growths that its competing phases allow, the one that needs the least of those gases is taken, whether or not it is the best. These energies put the crystal 347 meV per atom above its competing phases of other formulas, so it is taken as level with them, which narrows the chemical potentials' range or fixes them.", "At a charge of +1 the defect can capture an electron from the conduction-band bottom, which frees 2.92 eV. The atoms then move, by 4.1 amu^½ Å in mass-weighted distance, and give 1.15 eV to phonons, so the emission peaks at 1.77 eV. Of that relaxation, 0.13 eV is the correction for the cell's size, mostly for the ions' polarisation beyond it. The motion and its forces are only those within the cell. By the forces that set off that motion, the phonons' mean energy is 99 meV, and so the Huang–Rhys factor is 12. That makes the band 0.80 eV wide at half its height in the cold, and 0.81 eV at 300 K. The two states' parabolas cross 0.68 eV up, which is the classical barrier to capture without light. Any error in HSE06's gap passes into these energies. Stiff modes rule the phonons' mean energy, and far softer ones the atoms' motion, so that Huang–Rhys factor can't be trusted. The electron is taken from its band's edge, though by this method it first traps itself in this crystal, by 1.03 eV, which would lower the zero-phonon line by as much. In our tests in GaN, this method's emission peaks were 0.15 to 0.9 eV too low.", "It didn't settle on every site, so a lower one may have been missed.", "With the Fermi level less than 2.76 eV above the valence-band top, or less than 1.91 eV below the conduction-band bottom, its energy is below zero, so it would form until it had pushed the Fermi level back. No growth is in equilibrium with so unstable a crystal. Its own atoms' chemical potentials are on average 0.35 eV higher than those that are used, and one element's may be many times that, which would shift the formation energies, but not the levels.", "Only the nearest neighbours are listed, so longer bonds may be left out. HSE06 often makes so wide a gap too narrow, by a few tenths of an eV or, in the widest, by over 2 eV, so levels may lie further from one edge or both than is given, and one just inside the true gap may be missed. The edges' error also passes into the formation energies of charged states, and of those with a shallow or localised carrier.", "The remaining notes are on the crystal's structure and ground state.", "Its volume ends 5% smaller than in the measured structure from which it began. The calculation leaves out thermal and zero-point expansion."], "on_the_method": {"known_error": "Twenty donors' levels were 0.15 eV from measured ones on average, but the seven deeper than 0.1 eV were 0.4 off and the worst 1.4; formation energies were 0.5 eV off for Schottky and Frenkel pairs, nearly all in halides, and a like calculation of neutral oxygen vacancies was 0.8 eV off."}}, "run_times": {"this_property": ["Our DFT code, r²SCAN single point, 2 runs (68 atoms): 13 s (18 k-points) and 17 s (72 k-points) on 16 vCPUs.", "Our DFT code, r²SCAN single point with band energies, 3 runs (68 atoms): from 9 s (18 k-points, bands at 4 k-points) to 26 s (18 k-points, bands at 36 k-points) on 16 vCPUs (AMD EPYC), summing to 53 s.", "Our DFT code, HSE06 single point (68 atoms, 12 k-points): 82 s on 32 vCPUs (Intel Xeon).", "Our DFT code, r²SCAN DFPT Γ-point phonons, permittivity and Born charges with their ground state (68 atoms, 18 k-points, further k-points of its own for the field's response): 2.6 min on 16 vCPUs (AMD EPYC).", "pydefect, finite-size charge corrections, 15 runs: 2 to 3 s each on 4 vCPUs (AMD EPYC), summing to 32 s.", "Its runs, timed or not, include those on the perfect crystal, and any on an element, but not those behind its hull of competing phases."]}}